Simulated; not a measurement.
{"formula": "Y2GeWO8", "space_group": "I-4", "property": "refractive index and optical absorption", "method": {"name": "r²SCAN by independent particles, moved to HSE06's gap, without excitons, local fields, phonons or spin–orbit coupling", "program": "dft", "known_error": "In our tests on 54 crystals with direct gaps over 1.2 eV, it missed the refractive index measured below the gap by 3% on average, while Abbe numbers were about a quarter too high, and absorption near the edge was often only half the measured."}, "notes": ["If p, d or f levels of W form a band edge, spin–orbit coupling mixes them, which can brighten a weak or forbidden transition, though not one that parity forbids.", "The onsets share the error of HSE06's gap. In our tests on 35 oxides of early transition metals to which it gave over 4 eV, HSE06's gap was always wider than the measured one, mostly an edge of absorption, by 1.0 eV on average.", "Coordinates of k are in the reciprocal axes of the conventional cell.", "The remaining notes are on the crystal's structure and ground state.", "In a wide-gap oxide of Ti, V, Nb, Ta, Mo or W, the gap in r²SCAN is typically 0 to 15% below the measured edge of absorption, by our tests."], "structure": {"cell": {"a": 5.099, "c": 11.02}, "sites": [["Y", "2a", 0, 0, 0], ["Y", "2c", 0, 0.5, 0.25], ["Ge", "2b", 0, 0, 0.5], ["W", "2d", 0, 0.5, 0.75], ["O", "8g", 0.1576, 0.2408, 0.8326], ["O", "8g", 0.17, 0.7608, 0.4126]], "relaxed_in": "r²SCAN", "starting_structure": "a guess, made by putting other elements into another crystal's structure, and relaxing or resizing it with learned potentials"}, "values": {"refractive_index_at_long_wavelengths": 2.02, "electronic_permittivity": 4.09, "refractive_index_at_589_nm": 2.06, "refractive_index_at_589_nm_by_polarisation": {"across c": 2.09, "along c": 2.0}, "birefringence_at_long_wavelengths": 0.077, "birefringence_at_589_nm": 0.085, "abbe_number": 37, "onset_of_direct_absorption_at_1_per_μm_eV": 4.83, "onset_above_band_gap_eV": 0.23, "onset_of_direct_absorption_at_10_per_μm_eV": 4.88, "direct_absorption_at_589_nm_per_μm": 0, "efficiency_of_an_ideal_solar_cell_0.5_μm_thick_by_direct_absorption_percent": 0.0}, "ground_state": {"method": "r²SCAN", "program": "dft", "energy_above_hull_meV_per_atom": 0, "magnetic_order": "none"}, "notes_on_the_results": {"notes": ["Every transition is moved up by 1.12 eV, which makes the least direct gap 4.83 eV, as in HSE06. The band gap in HSE06 is 4.59 eV, and without phonons nothing is absorbed between the two.", "The transition across r²SCAN's least direct gap, at a point near k = (0.38, 0.53, 0), is weak: its Kane energy 2|p|²/m is 0.17 eV, as a mean over polarisations (0.26 across c and 0.00 along c). The first transition at that point whose mean Kane energy is 1 eV or more lies 1.83 eV higher. But absorption is strong just above that gap, so the transition across the least direct gap doesn't describe the edge.", "The polarisations' onsets lie close together: their spread, from where one reaches 1 per μm to where all do, is 0.08 eV.", "Up to 12 eV, the mean ε₂, smoothed, has 5 peaks, of which the lowest in energy and the most prominent are 1.1 at 5.0 eV, 4.6 at 7.6 eV, 4.7 at 8.7 eV and 5.9 at 10.2 eV."]}, "run_times": {"this_property": ["HSE06 single point with band energies (12 atoms, 32 k-points, bands at 4 k-points): 19 s on 16 vCPUs (AMD EPYC).", "r²SCAN single point with independent-particle optics, 2 runs (12 atoms, 128 k-points): 22 s (1 k-point for the optics, 36 empty bands) and 2.7 min (49 empty bands) on 4 vCPUs (AMD EPYC).", "Together these used 17 vCPU-minutes."]}}